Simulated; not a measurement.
{"capacitor": "A film of wurtzite Al₀.₆₇Sc₀.₃₃N (0001), 8 cation planes thick, at the polar bulk's lattice, between Mo(110) electrodes, with Hf in place of all the outermost cations at the top face", "model": "It's a periodic stack at 0 K, which starts as one domain with abrupt, coherent interfaces, though the search may move their outermost anions. One slab of the electrode joins the film's top to the next image's bottom, which shorts the capacitor. The cell's area is 82.9 Å², each plane has 9 of the film's cations, and the electrodes are strained onto it. The alloy is one ordered arrangement, with the same composition in every layer, and its rarer cations in zigzag chains of neighbours across the film, so its gap can differ from a random alloy's. Unless a change is named, the film starts stoichiometric, in whole bilayers. Polarisation is counted from the flat, layered form's, so it points to the metal-polar face.", "method": "Plane-wave PAW DFT in VASP 6.6.1 at 520 eV, with 3 irreducible k-points, Gaussian smearing of 0.15 eV and no spin. For each face the learned potential PET-MAD proposed structures, from a basin-hopping search of the registry and the outermost atoms' places, at one orientation of the electrode. Where it found several low ones, they were ranked by three DFT steps each, in a film of 6 cation planes whose middle was held as in the bulk. The whole stack's atoms and its third cell vector were then relaxed in r²SCAN+rVV10, with PET-MAD proposing the steps. Every other method is a single point on that structure. A barrier is the distance from the Fermi level to the film's band edge, extrapolated to its outermost cations along the straight line of the electrostatic potential at its middle's atoms, whose slope is the field. In a polar (001) fluorite that line is fitted with a tail from each face, which falls to 31% a plane, so its field is the one that the middle would have without the faces' distortions. r²SCAN+rVV10's edges are those of a crystal that repeats the film's middle, on a Γ-centred mesh and without spin–orbit coupling. Each other method's edges are those, moved by its difference from r²SCAN+rVV10 in the bulk. r²SCAN+rVV10, PBEsol, LDA and RPBE, whose gaps are too small, are each self-consistent in the whole stack, as is TASK, whose gap is wider. The values with HSE06's edges keep r²SCAN+rVV10's potential and Fermi level in the stack. The polarisation is the Berry phase of the crystal that repeats the middle, and the displacement field adds the electrons' response to the film's field, by PBEsol's optical permittivity. A layer's offset is null where it lacks a fifth or more of the bulk's anions. A contact is a pair within 1.2 times the sum of its covalent radii, and isn't a bond where anions lie between two metals.", "known_errors": "These ideal interfaces miss our marks against measured ones, which are rough, oxidised and full of defects. Our 52 barriers with HSE06's edges are a mean of 0.6 eV (28%) off, counting three that we couldn't calculate as wholly wrong, and their changes between electrodes 0.47 eV (94%), with 71% of signs right. In GaN the Fermi level always came out too near the valence band, by up to 1.2 eV. In our own tests, HSE06 in the whole stack differed from its edges alone by a mean of 0.15 eV, and by up to 0.7 (25%). An electrode twice as thick moved two stacks' barriers by up to 0.07 eV (3%), and Quantum ESPRESSO matched VASP's PBEsol barriers to a mean of 0.01 eV (under 1%). The barriers' changes on switching also miss our mark. Eight are a mean of 0.7 eV (130%) from measured ones, which is worse than guessing no change. SrRuO₃'s screening length on BaTiO₃ is 2.1 and 3.4 times two measured ones. An electrode twice as thick moved two stacks' changes by 0.05 eV (14 and 10%). The four built-in voltages that we checked against measurements were a mean of 1.3 V (about 190%) off, and two had the wrong sign. These energies have no measured values to be checked against. Faces of nearly the same energy can have very different barriers, and the search can miss a lower one. Between HfO₂, Hf₀.₅Zr₀.₅O₂ and ZrO₂ on one electrode, beyond the usual shift between those films, 30% of the barriers differed by over 0.25 eV (14% of their mean), and the worst by 2.5 eV, which can reverse the change on switching. So such a difference may come from the face that was found, and not from the film or electrode.", "the_film's_bulk": {"lattice": "stress-free", "atoms_in_its_cell": 12, "that_cell's_r²SCAN+rVV10_edges_A": [5.636, 5.657, 4.96], "angles_deg": [90.0, 90.0, 119.9], "gaps_eV": {"r²SCAN+rVV10": 3.28, "PBEsol": 2.8, "LDA": 2.75, "RPBE": 2.94, "TASK": 3.93, "HSE06": 4.2}, "the_polar_phase's_r²SCAN+rVV10_polarisation_across_the_film_uC_per_cm2": 106.3, "its_PBEsol_optical_permittivity": 5.7}, "the_electrodes": {"crystal": "bcc Mo", "face": "Mo(110)", "r²SCAN+rVV10_bulk_a_b_c_A": [3.14, 3.14, 3.14], "principal_strains_to_fit_the_film_percent": [3.6, -4.3], "atomic_planes": 5, "atoms_in_its_first_plane": {"Mo": 12}}, "on_switching": {"about": "Each polarity has its own lowest interfaces, so these include any change in their bonding or registry, which a real electrode may not follow. The effective screening length is ε₀ times the barrier's change over the displacement field's, and is negative where that bonding outweighs the imperfect screening.", "the_bottom_electrode": {"electron_barrier_with_the_polarisation_pointing_away_less_towards_it_eV": {"the_methods_agree_in_sign": "yes"}}, "the_top_electrode": {"electron_barrier_with_the_polarisation_pointing_away_less_towards_it_eV": {"the_methods_agree_in_sign": "too close to tell"}}, "built-in_voltage_as_the_top's_electron_barrier_less_the_bottom's_interpolated_to_no_displacement_field_V": {"the_methods_agree_in_sign": "yes"}, "mean_of_the_two_electron_barriers_upwards_less_downwards_eV": {"r²SCAN+rVV10": -0.22, "PBEsol": -0.24, "LDA": -0.24, "RPBE": -0.25, "TASK": -0.21, "the_methods_agree_in_sign": "yes"}, "energy_polarised_upwards_less_downwards_J_per_m2": {"r²SCAN+rVV10": -1.28, "PBEsol": -1.04, "LDA": -1.02, "RPBE": -1.19, "the_methods_agree_in_sign": "yes", "PBEsol_on_a_finer_k-mesh": -1.02}, "r²SCAN+rVV10_voltage_on_the_top_electrode_that_would_make_both_equally_stable_to_first_order_V": 0.59}, "what_the_change_does": {"about": "These are against the same capacitor with no change. The changed face was searched afresh, so they include any change in its reconstruction or registry, which can outweigh a small change's own effect.", "without_the_change": "It stays polar, with 103% of the bulk's polarisation across its middle.", "polarised_upwards": {"outcome": "It stays polar, with 99% of the bulk's polarisation across its middle.", "shift_of_the_top's_electron_barrier_eV": {"the_methods_agree_in_sign": "yes"}}, "polarised_downwards": {"outcome": "It stays polar, with 103% of the bulk's polarisation across its middle.", "shift_of_the_top's_electron_barrier_eV": {"r²SCAN+rVV10": -0.12, "PBEsol": -0.09, "LDA": -0.08, "RPBE": -0.1, "TASK": -0.16, "the_methods_agree_in_sign": "yes"}}}, "polarised_upwards": {"outcome": "It stays polar, with 99% of the bulk's polarisation across its middle.", "between_the_outermost_cation_planes_A": 17.73, "barriers_at_the_bottom_and_top_eV": {"HSE06's edges on r²SCAN+rVV10's line-up": {"for_electrons": [1.22, 1.37], "for_holes": [2.92, 2.77]}, "r²SCAN+rVV10": {"for_electrons": [0.88, 1.04], "for_holes": [2.35, 2.19]}, "PBEsol": {"for_electrons": [0.66, 0.76], "for_holes": [2.08, 1.98]}, "LDA": {"for_electrons": [0.62, 0.72], "for_holes": [2.07, 1.97]}, "RPBE": {"for_electrons": [0.75, 0.85], "for_holes": [2.14, 2.04]}, "TASK": {"for_electrons": [1.21, 1.4], "for_holes": [2.66, 2.47]}, "PBEsol_on_a_finer_k-mesh": {"for_electrons": [0.66, 0.76], "for_holes": [2.08, 1.98]}}, "r²SCAN+rVV10_in_the_middle": {"upward_polarisation_of_its_structure_at_no_field_uC_per_cm2": 105.7, "upward_displacement_field_uC_per_cm2": 106.1, "strain_across_the_film_percent": 0.1}, "r²SCAN+rVV10_cation_planes_from_the_bottom": {"height_A": [0.0, 2.47, 4.95, 7.44, 9.92, 12.39, 14.85, 17.73], "cations'_offset_above_their_layer's_anions_A": [0.53, 0.5, 0.5, 0.51, 0.51, 0.49, 0.5, 0.9], "that_offset_in_the_bulk_A": [0.5, 0.5, 0.5, 0.5, 0.5, 0.5, 0.5, 0.5], "states_at_the_Fermi_level_per_eV_and_cation": [0.041, 0.0049, 0.00063, 0.00011, 0.0002, 0.0014, 0.0083, 0.29], "cations'_mean_Bader_charge_e": [2.18, 2.22, 2.23, 2.22, 2.22, 2.22, 2.23, 1.81]}, "r²SCAN+rVV10_interfaces": {"bottom": {"outermost_cations_to_the_electrode's_first_plane_A": 2.55, "that_plane's_buckling_A": 0.28, "outermost_non-metals'_heights_beyond_those_cations_A": {"N": [0.16, 0.19, 0.3, 0.44, 0.64, 0.67, 0.68, 0.84, 0.86]}, "contacts_from_the_film_to_the_electrode": [{"pair": "N–Mo", "per_nm2": 19.3, "shortest_and_mean_A": [2.07, 2.33]}, {"pair": "Al–Mo", "per_nm2": 13.3, "shortest_and_mean_A": [2.66, 2.92]}, {"pair": "Sc–Mo", "per_nm2": 15.7, "shortest_and_mean_A": [2.74, 3.28]}], "Bader_charge_of_the_electrode's_nearer_half_e_per_nm2": 3.25, "outermost_non-metals'_mean_Bader_charges_e": {"N": -2.01}, "search": "PET-MAD relaxed 192 structures, and DFT tried 4. In J/m² over the chosen one they had 0.00, 0.31, 0.23, 0.30 in r²SCAN+rVV10, roughly, and 0.00, 0.25, 0.29, 0.30 on PET-MAD."}, "top": {"outermost_cations_to_the_electrode's_first_plane_A": 2.59, "that_plane's_buckling_A": 0.22, "outermost_non-metals'_heights_beyond_those_cations_A": {"N": [-0.93, -0.93, -0.92, -0.91, -0.91, -0.91, -0.9, -0.87, -0.85]}, "contacts_from_the_film_to_the_electrode": [{"pair": "Hf–Mo", "per_nm2": 42.2, "shortest_and_mean_A": [2.71, 3.27]}], "Bader_charge_of_the_electrode's_nearer_half_e_per_nm2": -4.9, "outermost_non-metals'_mean_Bader_charges_e": {"N": -1.83}, "search": "PET-MAD relaxed 192 structures, and DFT tried 2. In J/m² over the chosen one they had 0.00, 0.17 in r²SCAN+rVV10, roughly, and 0.00, 0.21 on PET-MAD."}}, "r²SCAN+rVV10_structure": {"formula": "Sc21N72Al42Hf9Mo60", "cell_A": [[5.636, 0.0, 0.0], [-2.818, 14.715, 0.0], [-2.701, -5.88, 31.744]], "only_these_atoms_are_printed": "those from 0.7 Å inside the outermost cations' planes to 3.7 Å outside", "atoms_x_y_z_A": "Mo -0.58 10.31 -2.71; Mo 4.40 0.41 -2.66; Mo 1.80 7.60 -2.63; Mo 3.84 5.15 -2.59; Mo 0.70 12.55 -2.58; Mo 0.03 2.66 -2.54; Mo 1.64 0.10 -2.52; Mo 0.76 5.27 -2.51; Mo -1.13 7.84 -2.50; Mo 2.69 2.80 -2.48; Mo -2.32 12.56 -2.44; Mo 2.25 9.90 -2.43; N -0.95 11.62 -0.86; N 4.37 1.85 -0.84; N 1.86 12.91 -0.68; N 1.51 2.99 -0.67; N 1.67 6.63 -0.64; N -1.06 7.98 -0.44; N 4.68 4.91 -0.30; N 2.09 9.81 -0.19; N -0.86 14.66 -0.16; Sc -0.01 9.75 -0.09; Sc 5.53 0.05 -0.08; Sc 2.59 4.83 -0.04; Al 0.04 13.04 0.00; Al 2.67 1.63 0.01; Al 2.90 11.47 0.03; Al 2.79 8.07 0.04; Al -0.21 3.23 0.05; Al -0.08 6.53 0.08; Hf 1.82 3.23 17.66; Hf 1.82 9.80 17.68; Hf -0.90 14.69 17.69; Hf -1.00 11.43 17.73; Hf -0.96 8.10 17.75; Hf 1.91 6.50 17.75; Hf 4.71 1.58 17.77; Hf 4.65 4.92 17.78; Hf 1.85 13.04 17.80; Mo 3.69 6.65 20.25; Mo 1.74 1.75 20.26; Mo 2.73 4.21 20.28; Mo -1.99 13.99 20.29; Mo 0.82 14.11 20.29; Mo 0.79 6.71 20.33; Mo 2.74 11.58 20.33; Mo -0.01 4.19 20.33; Mo -1.06 9.22 20.34; Mo 0.04 11.60 20.35; Mo 1.85 9.06 20.35; Mo 4.59 1.81 20.46"}}, "polarised_downwards": {"outcome": "It stays polar, with 103% of the bulk's polarisation across its middle.", "between_the_outermost_cation_planes_A": 17.63, "barriers_at_the_bottom_and_top_eV": {"HSE06's edges on r²SCAN+rVV10's line-up": {"for_electrons": [1.76, 1.28], "for_holes": [2.46, 2.95]}, "r²SCAN+rVV10": {"for_electrons": [1.42, 0.94], "for_holes": [1.89, 2.37]}, "PBEsol": {"for_electrons": [1.16, 0.74], "for_holes": [1.66, 2.09]}, "LDA": {"for_electrons": [1.11, 0.71], "for_holes": [1.67, 2.07]}, "RPBE": {"for_electrons": [1.27, 0.82], "for_holes": [1.7, 2.15]}, "TASK": {"for_electrons": [1.79, 1.23], "for_holes": [2.17, 2.73]}, "PBEsol_on_a_finer_k-mesh": {"for_electrons": [1.17, 0.74], "for_holes": [1.66, 2.08]}}, "upward_field_in_the_film_MV_per_cm": {"r²SCAN+rVV10": -2.7, "PBEsol": -2.4, "LDA": -2.3, "RPBE": -2.6, "TASK": -3.2}, "r²SCAN+rVV10_in_the_middle": {"upward_polarisation_of_its_structure_at_no_field_uC_per_cm2": -109.2, "upward_displacement_field_uC_per_cm2": -110.6, "strain_across_the_film_percent": 0.5}, "r²SCAN+rVV10_cation_planes_from_the_bottom": {"height_A": [0.0, 2.51, 5.0, 7.49, 9.98, 12.48, 14.97, 17.63], "cations'_offset_above_their_layer's_anions_A": [-0.55, -0.52, -0.52, -0.52, -0.52, -0.51, -0.52, -0.54], "that_offset_in_the_bulk_A": [-0.5, -0.5, -0.5, -0.5, -0.5, -0.5, -0.5, -0.5], "states_at_the_Fermi_level_per_eV_and_cation": [0.051, 0.011, 0.0013, 0.00026, 0.00019, 0.0014, 0.019, 0.27], "cations'_mean_Bader_charge_e": [2.03, 2.22, 2.23, 2.23, 2.23, 2.23, 2.22, 1.81]}, "r²SCAN+rVV10_interfaces": {"bottom": {"outermost_cations_to_the_electrode's_first_plane_A": 2.59, "that_plane's_buckling_A": 0.41, "outermost_non-metals'_heights_beyond_those_cations_A": {"N": [-0.65, -0.6, -0.6, -0.59, -0.58, -0.57, -0.55, -0.45, -0.35]}, "contacts_from_the_film_to_the_electrode": [{"pair": "Al–Mo", "per_nm2": 19.3, "shortest_and_mean_A": [2.74, 3.0]}, {"pair": "Sc–Mo", "per_nm2": 15.7, "shortest_and_mean_A": [2.78, 3.43]}], "Bader_charge_of_the_electrode's_nearer_half_e_per_nm2": -3.24, "outermost_non-metals'_mean_Bader_charges_e": {"N": -2.21}, "search": "PET-MAD relaxed 192 structures, and DFT tried 4. In J/m² over the chosen one they had 0.00, 0.04, 0.25, 0.27 in r²SCAN+rVV10, roughly, and 0.00, 0.20, 0.25, 0.26 on PET-MAD."}, "top": {"outermost_cations_to_the_electrode's_first_plane_A": 2.69, "that_plane's_buckling_A": 0.29, "outermost_non-metals'_heights_beyond_those_cations_A": {"N": [-0.39, -0.36, -0.11, 0.6, 0.75, 0.77, 1.16, 1.2, 1.25]}, "contacts_from_the_film_to_the_electrode": [{"pair": "N–Mo", "per_nm2": 15.7, "shortest_and_mean_A": [2.1, 2.22]}, {"pair": "Hf–Mo", "per_nm2": 42.2, "shortest_and_mean_A": [2.76, 3.33]}], "Bader_charge_of_the_electrode's_nearer_half_e_per_nm2": 2.29, "outermost_non-metals'_mean_Bader_charges_e": {"N": -1.65}, "search": "PET-MAD relaxed 192 structures, and DFT tried 4. In J/m² over the chosen one they had 0.08, 0.15, 0.09, 0.00 in r²SCAN+rVV10, roughly, and -0.03, -0.01, -0.00, 0.00 on PET-MAD."}}, "r²SCAN+rVV10_structure": {"formula": "Hf9N72Sc21Al42Mo60", "cell_A": [[5.636, 0.0, 0.0], [-2.818, 14.715, 0.0], [0.884, -0.285, 31.752]], "only_these_atoms_are_printed": "those from 0.7 Å inside the outermost cations' planes to 3.7 Å outside", "atoms_x_y_z_A": "Mo 3.67 9.74 -2.77; Mo -0.05 14.61 -2.72; Mo 0.86 2.40 -2.66; Mo 3.67 2.31 -2.62; Mo 1.86 4.79 -2.62; Mo 4.59 4.75 -2.61; Mo -0.93 12.15 -2.60; Mo 1.87 12.11 -2.58; Mo -0.13 7.19 -2.55; Mo 2.71 7.35 -2.54; Mo 0.80 9.72 -2.43; Mo 2.82 14.64 -2.36; Al -2.01 12.95 -0.08; Al 0.85 11.38 -0.03; Al 0.87 1.60 -0.03; Al 3.72 6.41 -0.02; Al 0.91 8.03 -0.01; Sc 3.66 9.75 0.00; Al 3.69 3.21 0.03; Sc 0.75 14.61 0.05; Sc 0.83 4.79 0.10; N -2.77 14.63 0.35; N 0.13 9.70 0.45; N 2.71 7.92 0.55; N -0.23 12.80 0.57; N 2.66 1.71 0.58; N 2.89 4.82 0.59; N 2.63 11.52 0.60; N -0.14 6.59 0.60; N -0.16 3.03 0.65; N 0.88 5.23 17.24; N -1.53 9.11 17.27; Hf 0.32 9.97 17.31; Hf 2.84 4.78 17.34; N 0.89 14.62 17.52; Hf -2.75 14.67 17.53; Hf -0.29 6.92 17.57; Hf 2.46 8.03 17.65; Hf 3.21 11.03 17.74; Hf 3.05 1.81 17.83; Hf 0.27 3.30 17.84; Hf 0.03 12.83 17.86; N 3.55 6.41 18.23; N 1.15 1.45 18.38; N -1.98 13.02 18.40; N 1.33 11.31 18.79; N 4.10 3.65 18.83; N 0.57 8.41 18.88; Mo -1.18 9.28 20.13; Mo 1.82 9.52 20.15; Mo 2.65 4.33 20.29; Mo 2.73 12.00 20.30; Mo 3.51 6.86 20.31; Mo -1.89 14.28 20.32; Mo 0.87 14.44 20.33; Mo -0.06 11.72 20.38; Mo 4.54 2.09 20.39; Mo 1.63 2.06 20.42; Mo -0.17 4.61 20.42; Mo 0.80 6.98 20.42"}}, "run_times": ["r²SCAN+rVV10 relaxation of the film's bulk crystal in VASP (12 atoms): 1,844 s on 32 vCPUs (AMD EPYC).", "r²SCAN+rVV10, PBEsol, LDA, RPBE, TASK band edges of the film's bulk crystal in VASP (12 atoms): 82 s on 32 vCPUs (Intel Xeon).", "HSE06 band edges of the film's bulk crystal in VASP (12 atoms): 927 s on 32 vCPUs (AMD EPYC).", "r²SCAN+rVV10 Berry phases and PBEsol optical permittivity of the film's bulk crystal in VASP (12 atoms): 672 s on 32 vCPUs (AMD EPYC).", "r²SCAN+rVV10 relaxation of an electrode's bulk crystal in VASP (2 atoms): 164 s on 16 vCPUs (AMD EPYC).", "search for an interface's structure with the learned potential PET-MAD, 4 runs (132 atoms): 455 to 803 s each on 32 vCPUs (AMD EPYC, Intel Xeon).", "first relaxation of a capacitor with the learned potential PET-MAD, 16 runs (168 to 204 atoms): 15 to 34 s each on 8 vCPUs (AMD EPYC, Intel Xeon).", "r²SCAN+rVV10 relaxation of a capacitor in VASP, with steps from PET-MAD, 18 runs (168 to 204 atoms): 2,495 to 11,206 s each on 32 vCPUs (AMD EPYC, Intel Xeon).", "r²SCAN+rVV10 single point of a capacitor in VASP, with Bader charges by critic2, 3 runs (204 atoms): 1,655 to 2,732 s each on 32 vCPUs (AMD EPYC, Intel Xeon).", "PBEsol, LDA, RPBE single points of a capacitor in VASP, 3 runs (204 atoms): 1,812 to 2,983 s each on 32 vCPUs (AMD EPYC, Intel Xeon).", "PBEsol single point of a capacitor in VASP, 3 runs (204 atoms): 1,101 to 2,216 s each on 32 vCPUs (AMD EPYC, Intel Xeon).", "r²SCAN+rVV10 single point of a capacitor with spin in VASP, 3 runs (204 atoms): 2,960 to 5,459 s each on 32 vCPUs (AMD EPYC, Intel Xeon).", "TASK single point of a capacitor in VASP, 3 runs (204 atoms): 1,824 to 3,376 s each on 32 vCPUs (AMD EPYC, Intel Xeon).", "r²SCAN+rVV10 band edges and Berry phase of a crystal that repeats the film's middle in VASP, 3 runs (12 atoms): 89 to 174 s each on 32 vCPUs (AMD EPYC, Intel Xeon)."]}